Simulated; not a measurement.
{"formula": "TaRhCu", "space_group": "Ama2", "property": "relaxed structure and formation energy", "method": {"name": "r²SCAN", "program": "dft", "known_error": "On alloys and other crystals with few anions or none in our tests, it missed measured formation enthalpies by 0.05 eV per atom and volumes by 1.5% on average. Its competing phases and elements may have used any of our builds. Put on one zero, their energies agreed within 0.13 meV per atom in nine of ten, but about one magnetic run in fifty ended in another state."}, "notes": ["A learned potential took the relaxation's first steps, and DFT finished it. No distortion of lower symmetry was looked for, except any that an order of spins or orbitals brings, so the crystal may be unstable against one.", "The values with spin–orbit coupling rest on a further run, with no atom moved. All the others leave it out.", "The hull is built from a list of measured and predicted phases of these elements, in the same method. Most of those were relaxed by a learned potential and then loosely by DFT, which in a few left the potential's cell as it was.", "In our tests the cohesive energies of 22 transition metals missed by 0.4 eV per atom on average, and a compound carries its elements' errors in proportion.", "The states at the Fermi level are averaged over about 0.1 eV.", "The formation energy is relative to bcc Ta, fcc Rh and fcc Cu.", "Our list of phases has no other structure of this formula, so none was compared."], "values": {"formation_energy_eV_per_atom": -0.32, "energy_above_hull_meV_per_atom": 38, "cohesive_energy_eV_per_atom": 6.08, "band_gap_eV": 0.0, "states_at_fermi_level_per_eV_per_atom": 0.41, "unenhanced_sommerfeld_coefficient_mJ_per_K2_per_mol_of_atoms": 0.98, "density_g_per_cm3": 13.24, "volume_Å3_per_atom": 14.52, "magnetic_order": "none", "formation_energy_with_spin_orbit_eV_per_atom": -0.324, "band_gap_with_spin_orbit_eV": 0.0, "states_at_fermi_level_with_spin_orbit_per_eV_per_atom": 0.43, "dimensions_of_bonding": 3, "is_polar": true, "nearest_neighbours_Å": {"Ta–Rh": 2.62, "Ta–Cu": 2.67}, "neighbours": {"Ta": "5 Rh at 2.62 to 2.76 Å, 5 Cu at 2.67 to 2.73 Å and 2 Ta at 3.11 Å", "Rh": "5 Ta at 2.62 to 2.76 Å, 5 Cu at 2.68 to 2.72 Å and 2 Rh at 3.04 Å [anticuboctahedron]", "Cu": "5 Ta at 2.67 to 2.73 Å, 5 Rh at 2.68 to 2.72 Å and 2 Cu at 3.08 Å"}, "lowest_mixture_of_other_formulas": [{"formula": "TaRh2Cu", "space_group": "I4/mmm", "share_of_atoms": 0.533, "formation_energy_eV_per_atom": -0.489, "structure_is_from": "Alexandria"}, {"formula": "Ta3Rh", "space_group": "Pm-3n", "share_of_atoms": 0.267, "formation_energy_eV_per_atom": -0.364, "structure_is_by_analogy": true}, {"formula": "Cu", "share_of_atoms": 0.2}], "energy_above_that_mixture_meV_per_atom": 38}, "structure": {"cell": {"a": 4.612, "b": 4.657, "c": 8.113}, "sites": [["Ta", "4b", 0.25, 0.2246, 0], ["Rh", "4b", 0.25, 0.2134, 0.3396], ["Cu", "4b", 0.25, 0.2195, 0.6712]], "relaxed_in": "r²SCAN", "before_relaxation": {"source": "a calculated one from the Alexandria database", "space_group": "Ama2", "cell": {"a": 4.654, "b": 4.698, "c": 8.194}, "sites": [["Ta", "4b", 0.25, 0.2234, 0], ["Rh", "4b", 0.25, 0.214, 0.3404], ["Cu", "4b", 0.25, 0.2195, 0.6711]]}}, "notes_on_the_results": {"notes": ["No lower state came from starting with parallel or opposed spins."]}, "run_times": {"relaxation_and_ground_state": ["The learned potential PET-MAD, first guess at the structure, which DFT may not use (6 atoms): 14 s on 4 vCPUs (AMD EPYC).", "r²SCAN single point, 9 runs: from 10 s (6 atoms, 448 k-points, spin-polarised, light settings) to 53 s (12 atoms, 224 k-points, spin-polarised, light settings) on 4 vCPUs, summing to 4.2 min.", "r²SCAN single point, 2 runs (12 atoms, 224 k-points, spin-polarised, light settings): 12 to 35 s each on 16 vCPUs.", "r²SCAN relaxation (6 atoms, 448 k-points, 7 steps): 27 s on 4 vCPUs (Intel Xeon).", "r²SCAN single point with band energies (6 atoms, 560 k-points, bands at 386 k-points): 13 s on 16 vCPUs (AMD EPYC).", "r²SCAN single point with density of states (6 atoms, 256 k-points, 2,048-point k-mesh for the density of states): 17 s on 4 vCPUs (AMD EPYC).", "r²SCAN+SOC single point with density of states (6 atoms, 256 k-points, 2,048-point k-mesh for the density of states): 31 s on 16 vCPUs (Intel Xeon).", "Together these used 45 vCPU-minutes."]}}